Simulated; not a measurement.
{"formula": "La3Ni2Cu2Ge2Si2", "space_group": "Immm", "property": "Bader charges", "method": {"name": "r²SCAN, with Bader's analysis of the density", "program": "our DFT code", "known_error": "In our tests on over 100 crystals, our DFT code's and VASP's mean charges of an element differed by 0.01 e in the median, and by about 0.3 e at most, in perchlorates, where our DFT code's match a calculation with all the electrons."}, "notes": ["A Bader charge is not an oxidation state: in a salt it's usually smaller, and in an alloy it also counts how the atoms share the space.", "Our own script averages the atoms' charges, and gives any maximum of the density on a bond between two like atoms of a non-metal or metalloid to those atoms.", "Electrons between the atoms, as in an electride, count as an atom's unless the density has a maximum there."], "values": {"mean_charges_e": {"La": 1.53, "Ni": -0.63, "Cu": -0.31, "Ge": -0.89, "Si": -0.48}, "mean_basin_volumes_Å3": {"La": 21.6, "Ni": 18.0, "Cu": 14.6, "Ge": 23.2, "Si": 18.3}}, "structure": {"cell": {"a": 4.181, "b": 4.249, "c": 23.974}, "sites": [["La", "2a", 0, 0, 0], ["La", "4j", 0.5, 0, 0.1513], ["Ni", "4j", 0.5, 0, 0.3995], ["Cu", "4i", 0, 0, 0.2491], ["Ge", "4i", 0, 0, 0.4461], ["Si", "4j", 0.5, 0, 0.3033]], "relaxed_in": "r²SCAN", "starting_structure": "a calculated one from the Open Quantum Materials Database"}, "ground_state": {"method": "r²SCAN", "program": "our DFT code", "energy_above_hull_meV_per_atom": 59, "magnetic_order": "none"}, "run_times": {"this_property": ["Our DFT code, r²SCAN single point with Bader charges (11 atoms, 480 k-points): 23 s on 16 vCPUs (AMD EPYC)."]}}